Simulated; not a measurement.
{"formula": "Mo2Co21B6", "space_group": "Fm-3m", "property": "magnetocrystalline anisotropy and orbital moments", "method": {"name": "r²SCAN with spin–orbit coupling, by second variation with a local stand-in for r²SCAN's exchange–correlation kernel in the spins' response", "program": "dft", "known_error": "We haven't tested its orbital moments against measurements."}, "notes": ["Orbital moments are means over a site's atoms, within atomic spheres, in second variation, and positive where parallel to the atom's spin.", "The finest k-mesh has 125 points, with 157 empty bands and a smearing of 0.1 eV.", "An element's sites are numbered as they come in the structure.", "The remaining notes are on the crystal's structure and ground state.", "r²SCAN puts the magnetic metals Cr, Fe and Co too low in energy beside many of their compounds, so one that has been made can seem unstable, most of all where that element is among its competing phases.", "r²SCAN can give a metal moments that are too large, or that the real one lacks, and can choose the wrong order."], "structure": {"cell": {"a": 10.407}, "sites": [["Mo", "8c", 0.25, 0.25, 0.25], ["Co", "4a", 0, 0, 0], ["Co", "32f", 0.3819, 0.3819, 0.3819], ["Co", "48h", 0, 0.1712, 0.1712], ["B", "24e", 0.2749, 0, 0]], "relaxed_in": "r²SCAN", "starting_structure": "a calculated one from the Materials Project"}, "values": {"anisotropy_constant_MJ_per_m3": null, "spin_magnetisation_T": 1.03, "orbital_moments_μB": {"spins along a": {"Co1": 0.091, "Co2": 0.021, "Co3": 0.06}}}, "ground_state": {"method": "r²SCAN", "program": "dft", "energy_above_hull_meV_per_atom": 31, "magnetic_order": "ferromagnetic"}, "notes_on_the_results": {"notes": ["Spin–orbit coupling is added to the collinear state by second variation. In r²SCAN the spin moments within atomic spheres are Mo −0.12, Co1 2.12, Co2 0.70, Co3 1.62, B −0.07 μB.", "The crystal and its order are cubic, so to second order in the coupling no direction is favoured. The fourth-order constant that is left isn't calculated. In a metal it is usually some hundredths of a MJ/m³, but can be much more where an atom has a large orbital moment."]}, "run_times": {"this_property": ["r²SCAN single point with force-theorem magnetic anisotropy (29 atoms, 5×5×5 k-mesh, spin-polarised): 69 s on 16 vCPUs (AMD EPYC)."]}}